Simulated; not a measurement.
{"formula": "Bi2O3(SeO4)", "space_group": "P1", "property": "effective masses", "method": {"name": "r²SCAN without spin–orbit coupling or phonons, as the bare bands' conductivity masses, averaged over each edge's carriers at 300 K", "program": "The DFT code and BoltzTraP2 26.3.1"}, "notes": ["A carrier's mass is the harmonic mean over directions.", "The distance to the next band is the least at one k-point, among the states within 0.1 eV of the edge.", "A density-of-states mass is that of one band with both spins which would hold as many carriers.", "Spin–orbit coupling on its heavy atoms can change the masses markedly.", "The moments are held in their order, which a real crystal may have lost at 300 K. Another order, even of nearly the same energy, can halve or double a heavy mass.", "Coordinates of k are in the reciprocal axes of the conventional cell.", "The remaining notes are on the crystal's structure and ground state.", "Where the moments lie on non-metals, the gap in r²SCAN can be far narrower than a hybrid functional's.", "r²SCAN can choose the wrong magnetic order, or give one to a crystal that really has none."], "caution": "Some of these results are doubtful; see the notes after them.", "structure": {"cell": {"a": 5.902, "b": 8.002, "c": 12.654, "alpha": 89.99, "beta": 90, "gamma": 77.17}, "sites": [["Bi", "1a", 0, 0, 0], ["Bi", "1a", 0.0547, 0.2858, 0.2572], ["Bi", "1a", 0.1538, 0.6873, 0.7573], ["Bi", "1a", 0.2127, 0.9711, 0.4995], ["Bi", "1a", 0.5076, 0.9957, 0.735], ["Bi", "1a", 0.5641, 0.3025, 0.4725], ["Bi", "1a", 0.6445, 0.6706, 0.9725], ["Bi", "1a", 0.7015, 0.9767, 0.2348], ["Se", "1a", 0.3519, 0.3005, 0.9511], ["Se", "1a", 0.4114, 0.6257, 0.2307], ["Se", "1a", 0.7993, 0.3457, 0.7308], ["Se", "1a", 0.8584, 0.6722, 0.4507], ["O", "1a", 0.0338, 0.3225, 0.6574], ["O", "1a", 0.0804, 0.6677, 0.5286], ["O", "1a", 0.1312, 0.3017, 0.0293], ["O", "1a", 0.178, 0.6491, 0.1562], ["O", "1a", 0.2267, 0.9078, 0.6715], ["O", "1a", 0.2951, 0.1791, 0.8478], ["O", "1a", 0.3074, 0.1627, 0.3751], ["O", "1a", 0.3079, 0.8096, 0.0436], ["O", "1a", 0.35, 0.4949, 0.9076], ["O", "1a", 0.3598, 0.51, 0.3308], ["O", "1a", 0.418, 0.1702, 0.2008], ["O", "1a", 0.4195, 0.8202, 0.8491], ["O", "1a", 0.4439, 0.8166, 0.2801], ["O", "1a", 0.4594, 0.1013, 0.5802], ["O", "1a", 0.5615, 0.4323, 0.666], ["O", "1a", 0.6027, 0.2213, 0.0044], ["O", "1a", 0.6091, 0.752, 0.5052], ["O", "1a", 0.6496, 0.5386, 0.1664], ["O", "1a", 0.7533, 0.8698, 0.0804], ["O", "1a", 0.7676, 0.1535, 0.7789], ["O", "1a", 0.7882, 0.1529, 0.3489], ["O", "1a", 0.7898, 0.8003, 0.7007], ["O", "1a", 0.8475, 0.4609, 0.8318], ["O", "1a", 0.8553, 0.4798, 0.4055], ["O", "1a", 0.9009, 0.8105, 0.8749], ["O", "1a", 0.9082, 0.1681, 0.5385], ["O", "1a", 0.9155, 0.795, 0.3481], ["O", "1a", 0.9811, 0.0658, 0.1714]], "relaxed_in": "r²SCAN", "starting_structure": "a calculated one from the Materials Project"}, "values": {"electron_mass_mₑ": 9.0, "electron_masses_by_direction_mₑ": {"at 9° from c": 4.7, "at 15° from a": 11, "at 12° from the normal to the ac plane": 38}, "electron_density_of_states_mass_mₑ": 5.5, "effective_density_of_conduction_states_at_300_K_per_cm3": 3.3e+20, "conduction_bottom_at": "zone-boundary point k = (0.5, 0, −0.5)", "distance_to_the_next_conduction_band_of_its_spin_eV": 0.05, "distance_to_the_conduction_bottom_of_the_other_spin_eV": 0.04, "hole_mass_mₑ": 5.6, "hole_masses_by_direction_mₑ": {"at 4° from a": 3.4, "at 8° from [011]": 8.1, "at 28° from [01−1]": 8.8}, "hole_density_of_states_mass_mₑ": 4.2, "effective_density_of_valence_states_at_300_K_per_cm3": 2.1e+20, "valence_top_at": "Γ", "distance_to_the_next_valence_band_of_its_spin_eV": 0.04, "distance_to_the_valence_top_of_the_other_spin_eV": 0.01}, "ground_state": {"method": "r²SCAN", "program": "dft", "energy_above_hull_meV_per_atom": 201, "magnetic_order": "ferrimagnetic", "kind_of_order_is_decided_in_this_method": false}, "notes_on_the_results": {"notes": ["HSE06 puts the valence top at zone-boundary point k = (0, 0.5, 0), so the holes' masses may differ from these.", "The gap of these bands, 0.90 eV, is well under HSE06's, 1.66, so their edges may be other states than the real ones, or have other shapes.", "The remaining notes are on the crystal's structure and ground state.", "The crystal's structure is within 0.1 Å of space group P2_1.", "The crystal's relaxation began in space group P2_1/c with 40 atoms in the primitive cell, and didn't keep that symmetry.", "Started from a learned potential's guess instead, DFT relaxes the crystal into another form, with space group P2_1/c and 14.99 Å³ per atom, which is 108 meV per atom lower.", "Another structure of this formula, one from the Materials Project in space group P2_1/c, lies 117 meV per atom below the crystal.", "The magnetic order is undecided, since a start with parallel spins from this structure ends lower.", "Against the structure on which the magnetic orders were first compared, the lowest one's relaxation shifts atoms by up to 0.54 Å.", "Relaxed from the crystal's structure, a start with parallel spins ends as low or lower, so the magnetic order is in doubt."], "on_the_method": {"known_error": "We have no test on magnets or on bands as narrow as its electrons' and holes', whose masses depend strongly on the functional, and whose real carriers often hop as small polarons."}}, "run_times": {"this_property": ["r²SCAN single point with band energies, 8 runs (40 atoms, 80 k-points, spin-polarised): from 1.8 min (bands at 1 k-point) to 7.6 min (bands at 302 k-points) on 16 vCPUs (AMD EPYC), summing to 41 min.", "BoltzTraP2, band interpolation and Boltzmann transport (40 atoms, 15 bands, 369 irreducible k-points): 5 s on 4 vCPUs (AMD EPYC).", "Together these used 11 vCPU-hours."]}}